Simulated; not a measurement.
{"formula": "Bi2MgS4", "space_group": "C2/m", "property": "Seebeck coefficient against doping and temperature", "of": {"carriers": "holes"}, "method": {"name": "Boltzmann equation at a constant relaxation time, on HSE06's bands with spin–orbit coupling, as our own script fitted them to its levels and r²SCAN's", "program": "The DFT code and BoltzTraP2 26.3.1", "known_error": "In our only tests with gaps over 1 eV in r²SCAN, on three oxides and TiCoSb, whose gaps reach 2.2 eV, it fell short of all 14 measured coefficients, typically by a third. Our checks add no k-points between the lines that a note describes, so a value can occasionally be off by several times what they show, above all where many bands cross near an edge, as in a supercell."}, "notes": ["Each mass is that of one parabolic band with as many holes and the same conductivity or Seebeck coefficient.", "The values without an axis are for grains of all orientations side by side. In so low a symmetry the axes are the conductivity's principal ones, which are found anew at each doping and temperature.", "While one sign of carrier conducts, the coefficient depends on how the relaxation time changes with energy, and not on its length. The second set of values has scattering in proportion to the density of states, which in doped crystals missed measurements by more, nearly always falling short, and sometimes had the wrong sign.", "The highest power factor is sought among the dopings of 10¹⁷ to 10²¹ per cm³ that give the coefficient the carriers' own sign, and leave the Fermi level within 0.5 eV of the gap.", "Doping only moves the Fermi level in the static crystal's bands, which is crude at 10²¹ per cm³. Phonon drag and polarons are left out, and whether the crystal can be so doped or so heated isn't calculated.", "The remaining notes are on the crystal's structure and ground state.", "Without spin–orbit coupling, the gap in r²SCAN of a compound of Pb, Bi or Po can be far wider than the real one, as it is in PbTe and Bi₂Te₃.", "With spin–orbit coupling a gap in r²SCAN is usually too narrow, so it needn't be nearer the real one than the gap without."], "values": {"net_doping_per_cm3": [1e+18, 1e+19, 1e+20, 1e+21], "seebeck_coefficient_microvolt_per_K": {"300 K": [585, 388, 204, 50], "600 K": [676, 478, 283, 106], "900 K": [727, 528, 332, 149]}, "seebeck_coefficient_with_scattering_by_density_of_states_microvolt_per_K": {"300 K": [510, 314, 133, 50], "600 K": [626, 428, 238, 100], "900 K": [692, 494, 300, 133]}, "seebeck_coefficient_by_axis_microvolt_per_K": {"best conducting": {"300 K": [582, 384, 194, 100], "600 K": [646, 448, 250, 147], "900 K": [768, 570, 372, 173]}, "second": {"300 K": [608, 413, 237, 6], "600 K": [728, 530, 335, 60], "900 K": [691, 493, 295, 116]}, "third": {"300 K": [562, 364, 179, 10], "600 K": [638, 439, 242, 48], "900 K": [685, 486, 289, 112]}}, "conductivity_over_relaxation_time_1e18_per_ohm_m_s": {"300 K": [0.02, 0.2, 1.8, 11], "600 K": [0.014, 0.14, 1.3, 10], "900 K": [0.012, 0.12, 1.1, 9.9]}, "conductivity_over_relaxation_time_by_axis_1e18_per_ohm_m_s": {"best conducting": {"300 K": [0.032, 0.32, 3.0, 16], "600 K": [0.02, 0.2, 1.9, 17], "900 K": [0.017, 0.17, 1.7, 17]}, "second": {"300 K": [0.016, 0.16, 1.5, 14], "600 K": [0.016, 0.16, 1.6, 11], "900 K": [0.014, 0.14, 1.4, 9.5]}, "third": {"300 K": [0.011, 0.11, 0.95, 4.4], "600 K": [0.0062, 0.061, 0.57, 3.1], "900 K": [0.0042, 0.042, 0.4, 2.7]}}, "undoped_seebeck_coefficient_microvolt_per_K": {"900 K": -406}, "undoped_seebeck_coefficient_with_scattering_by_density_of_states_microvolt_per_K": {"900 K": -682}, "undoped_seebeck_coefficient_by_axis_microvolt_per_K": {"best conducting": {"900 K": -605}, "second": {"900 K": -63}, "third": {"900 K": 55}}, "undoped_conductivity_over_relaxation_time_1e18_per_ohm_m_s": {"900 K": 0.00014}, "undoped_conductivity_over_relaxation_time_by_axis_1e18_per_ohm_m_s": {"best conducting": {"900 K": 0.00027}, "second": {"900 K": 8e-05}, "third": {"900 K": 5.8e-05}}, "undoped_carriers_of_each_sign_per_cm3": {"900 K": 3600000000000000.0}, "fermi_level_below_the_valence_band_top_eV": {"300 K": [-0.11, -0.05, 0.02, 0.13], "600 K": [-0.29, -0.17, -0.05, 0.12], "900 K": [-0.49, -0.31, -0.12, 0.1]}, "conductivity_mass_in_electron_masses": {"300 K": [1.4, 1.4, 1.6, 2.5], "600 K": [2.0, 2.0, 2.1, 2.8], "900 K": [2.4, 2.4, 2.5, 2.9]}, "seebeck_mass_in_electron_masses": {"300 K": [2.0, 2.0, 2.1, 1.7], "600 K": [2.1, 2.1, 2.1, 1.9], "900 K": [2.0, 2.0, 2.0, 2.0]}, "highest_power_factor_over_relaxation_time_1e10_W_per_m_K2_s": {"300 K": 8.2, "600 K": 14, "900 K": 22}, "doping_at_that_power_factor_per_cm3": {"300 K": 2e+20, "600 K": 4e+20, "900 K": 9e+20}, "seebeck_coefficient_at_that_power_factor_microvolt_per_K": {"300 K": 153, "600 K": 175, "900 K": 160}, "gap_of_these_bands_eV": 1.79}, "structure": {"cell": {"a": 12.774, "b": 3.919, "c": 15.033, "beta": 114.83}, "sites": [["Bi", "4i", 0.222, 0, 0.37], ["Bi", "4i", 0.3532, 0, 0.1367], ["Mg", "2a", 0, 0, 0], ["Mg", "2c", 0, 0, 0.5], ["S", "4i", 0.0099, 0, 0.1717], ["S", "4i", 0.1659, 0, 0.6766], ["S", "4i", 0.3441, 0, 0.9605], ["S", "4i", 0.3936, 0, 0.5476]], "relaxed_in": "r²SCAN", "starting_structure": "a calculated one from the Open Quantum Materials Database"}, "ground_state": {"method": "r²SCAN", "program": "dft", "energy_above_hull_meV_per_atom": 0, "magnetic_order": "none"}, "notes_on_the_results": {"notes": ["The bands are r²SCAN's, corrected by a fit to HSE06's own levels at 36 k-points. Near the edges the fit misses a point that is left out of it by about 3 meV, on average.", "The bands have a gap of 1.79 eV, against a gap of 1.45 eV in r²SCAN with spin–orbit coupling.", "The sums count the calculated bands' states within 1.2 eV of the band edges, with BoltzTraP2's limit on the Fermi function's argument (fd._FD_XMAX) set to 60. For the second set, our script finds the mean squared velocity at each energy in bins of 0.005 meV, on up to eight randomly shifted k-meshes.", "BoltzTraP2 interpolated the bands from 2,398 k-points that symmetry leaves distinct, and misses further points near the edges by about 1 meV. The crystal's lattice planes lie up to 13.6 Å apart, so each k-point near a band edge was put on a line of 16 across the zone, at right angles to those planes. As a check, the sums were repeated with lines of half as many, and with a Fourier series that is smoother from one line to the next, each time with other random shifts. That changes the given tables of Seebeck coefficients and conductivities by 3% or less, with a coefficient's size taken as at least 86 μV/K and at most 500.", "The undoped values hang on the gap, and the coefficient above all on the assumption that electrons and holes have the same relaxation time. At 900 K they hold only for a perfect crystal, since a real one's defects can outnumber so few carriers. At 300 and 600 K so few carriers cross the gap that they aren't given."]}, "run_times": {"this_property": ["r²SCAN+SOC single point with band energies, 7 runs (14 atoms, 36 k-points): from 12 s (bands at 6 k-points) to 69 s (bands at 105 k-points) on 16 vCPUs (AMD EPYC), summing to 3.6 min.", "Gaussian-process model of a hybrid's correction to the bands, 3 runs: 1 to 2 s each on 4 vCPUs (Intel Xeon), summing to 5 s.", "HSE06+SOC single point with band energies, 2 runs (14 atoms, 15 k-points, light settings): 2.5 min (bands at 18 k-points) and 2.9 min (bands at 12 k-points) on 16 vCPUs (AMD EPYC).", "r²SCAN+SOC single point with band energies, 20 runs (14 atoms, 36 k-points): from 36 s to 2.8 min (both of those: bands at 105 k-points) on 16 vCPUs (Intel Xeon), summing to 28 min.", "BoltzTraP2, band interpolation and Boltzmann transport, 3 runs (14 atoms, 11 bands): from 16 s (1,206 irreducible k-points) to 60 s (2,398 irreducible k-points) on 4 vCPUs (AMD EPYC), summing to 2.2 min.", "Together these used 9.9 vCPU-hours."]}}